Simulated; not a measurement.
{"formula": "(TeCl3)(AsF6)", "space_group": "P2_1/c", "property": "orbital make-up of the electronic states", "method": {"name": "r²SCAN+rVV10, with Löwdin's projections of the states", "program": "our DFT code", "known_error": "In our tests on 61 crystals, our DFT code and VASP agreed within 0.05 eV on a centre and 1 point on a share nine times in ten, but another choice of orbitals often changes a share by 10 to 60% of itself, and typically moves a centre by 0.1 eV, or by 0.3 for an early metal's d and 0.7 for a metal's p."}, "notes": ["Our DFT code projects the states on free atoms' orbitals, made orthogonal by Löwdin's method, and our own script averages over energy, so counts and shares are approximate.", "A shell's centre is the mean energy of the middle 80% of its filled states, over all its element's atoms, and its marks are the means around their 10% and 90% points. Its count includes its share of the bonds, so a formally empty shell has one too.", "What a shell has below the lowest energy that is counted, as in the 2s bands of N, O and F, is left out, so its count can be short.", "Energies are from the valence-band top, and states are counted down to −12 eV, or −17 for As 4s and Te 5s. A shell may have gaps between its marks, so its centre is a mean and needn't be a level. Weight in a distant band can pull a mark far out, and the centre too.", "The shares of the highest filled and the lowest empty state are means over any states that are degenerate with them. Those within 0.3 eV can differ, since a flatter band nearby can outweigh that state.", "The rest of the states lies in shells that aren't named, such as most elements' outer s, or in no orbital, as between the atoms.", "These states are calculated without spin–orbit coupling, which would split Te 5p.", "The remaining notes are on the crystal's structure and ground state.", "In a crystal of molecules, the gap in r²SCAN+rVV10 was typically 35 to 45% narrower than by G₀W₀ in our tests.", "With spin–orbit coupling a gap in r²SCAN+rVV10 is usually too narrow, so it needn't be nearer the real one than the gap without."], "caution": "The crystal's structure or ground state is in some doubt; see the notes after the results.", "structure": {"cell": {"a": 8.457, "b": 9.795, "c": 11.466, "beta": 119.5}, "sites": [["As", "4e", 0.1048, 0.2079, 0.2231], ["Te", "4e", 0.2521, 0.6382, 0.6877], ["Cl", "4e", 0.2429, 0.6366, 0.1329], ["Cl", "4e", 0.4074, 0.5626, 0.5821], ["Cl", "4e", 0.5035, 0.6546, 0.8965], ["F", "4e", 0.0292, 0.1251, 0.0664], ["F", "4e", 0.0583, 0.0577, 0.2806], ["F", "4e", 0.1207, 0.7385, 0.835], ["F", "4e", 0.1489, 0.1487, 0.6591], ["F", "4e", 0.1701, 0.2136, 0.8745], ["F", "4e", 0.3222, 0.1441, 0.2743]], "relaxed_in": "r²SCAN+rVV10", "starting_structure": "a calculated one from the Materials Project"}, "values": {"filled_shells": {"As 4s": {"electrons_per_atom": 0.6, "centre_eV": -9.52, "lower_mark_eV": -9.7, "upper_mark_eV": -9.1}, "As 4p": {"electrons_per_atom": 0.9, "centre_eV": -5.74, "lower_mark_eV": -5.9, "upper_mark_eV": -4.7}, "Te 5s": {"electrons_per_atom": 1.8, "centre_eV": -9.95, "lower_mark_eV": -15.4, "upper_mark_eV": -1.3}, "Te 5p": {"electrons_per_atom": 2.1, "centre_eV": -3.41, "lower_mark_eV": -4.7, "upper_mark_eV": -1.1}, "Cl 3p": {"electrons_per_atom": 5.2, "centre_eV": -1.11, "lower_mark_eV": -3.8, "upper_mark_eV": -0.1}, "F 2p": {"electrons_per_atom": 5.5, "centre_eV": -2.9, "lower_mark_eV": -5.9, "upper_mark_eV": -1.4}}, "shares_within_0.3_eV_of_the_valence_band_top_percent": {"Cl 3p": 90, "F 2p": 4, "Te 5s": 3, "Te 5p": 3, "the rest": 1}, "shares_within_0.3_eV_of_the_conduction_band_bottom_percent": {"Te 5p": 53, "Cl 3p": 31, "F 2p": 4, "As 4s": 2, "Te 5s": 1, "the rest": 9}, "shares_of_the_highest_filled_state_percent": {"Cl 3p": 79, "Te 5p": 7, "Te 5s": 7, "F 2p": 6, "the rest": 1}, "shares_of_the_lowest_empty_state_percent": {"Te 5p": 56, "Cl 3p": 30, "F 2p": 3, "As 4s": 2, "Te 5s": 1, "the rest": 9}}, "ground_state": {"method": "r²SCAN+rVV10", "program": "our DFT code", "energy_above_hull_meV_per_atom": 0, "magnetic_order": "none"}, "notes_on_the_results": {"notes": ["The remaining notes are on the crystal's structure and ground state.", "The ground state's band edges weren't searched for again with spin–orbit coupling, so its gap with that may be too wide."]}, "run_times": {"this_property": ["Our DFT code, r²SCAN+rVV10 single point with density of states (44 atoms, 3×3×3 k-mesh, 252-point k-mesh for the density of states): 3.6 min on 16 vCPUs (Intel Xeon)."]}}